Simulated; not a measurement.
{"kind": "a ferroelectric domain wall's energy and its barrier to moving", "material": "LiTaO₃", "phase": "the lithium niobate structure (R3c, on hexagonal axes), whose non-polar parent is R-3c", "condition": "on its own relaxed lattice", "wall": "180° wall on (11-20), the Y wall", "method": "Plane-wave PAW DFT at 0 K, with no applied field and no zero-point energy, in our DFT code, whose builds are named with the runs below. The main method is r²SCAN+rVV10, on whose forces the structures were relaxed. The periodic cell has 110 sites and two walls, and is 28 Å long. Its first two vectors are the single domain's, and its third was free. The two domains were joined at a plane and relaxed, from 2 starts. The learned potential PET-MAD then relaxed 15 shaken or shifted copies of one wall, and DFT tried 1 of the other forms that it found. The step is a climbing elastic band of 15 images, on which one wall moves by 2.56 Å to its next like place, everywhere at once. PET-MAD relaxed 2 starting paths, and DFT 1 of them, with steps that the potential proposed. Since the path can have several humps, each method's barrier is its highest single point among the images that lie over 60% of the way up its band, or up the main method's, less any that ties with the top. LDA and HSE06 may have a lower path of their own, or a higher point between two images. All that was done again in r²SCAN and PBEsol, each from its own relaxed crystal. The values in LDA and HSE06 are single points on the main method's structures, stretched to each one's own lattice, which tend to agree better than separate relaxations would. Our DFT code's energies are on a 4×4×1 k-mesh through Γ, where the relaxations and the images of the band had a coarser, shifted 2×4×1, on which a barrier and its field can be a tenth higher, at a cutoff of 540 eV (510 in HSE06). Its search for lower electronic states was on for each of those points, which were closed shells, without spin. A real wall moves far more easily, by small nuclei and with the help of heat.", "numerical_checks": "In a few early wurtzites and PbTiO₃, VASP's wall energies and barriers on the same structures lay within 3% of these. In 19 walls a search three times as wide changed no energy by over 0.1%, and lowered no barrier by over 3.4 mJ/m² (7%). In short cells of 17 wurtzites and PbTiO₃ the RPA's wall energies lay 3 to 14% over r²SCAN's, and its barriers within 9%. In AgI, CuI and CuBr its energies were 25 to 290% higher, and its barriers up to 41%. In nine fluorites its energies lay within 3%, but for the Pbca wall's, which were about 10 mJ/m² (35 to 71%) lower, and its barriers were up to 54% higher. In longer cells GaN's values moved by under 1%, and the energy and barrier of PbTiO₃'s 90° wall by 1.5 and 11%.", "series": ["Domain walls in LiTaO₃, on its own relaxed lattice, changing the wall", "The 180° wall on (11-20), the Y wall, in bulk LiTaO₃ that is strained across its polar axis, changing the biaxial strain", "The 180° wall on (11-20), the Y wall, in crystals of the lithium niobate family on their own lattices, changing the crystal"], "lab_check": "No measured barrier or binding energy was found, nor any directly measured wall energy, so those are unchecked. The main method met all three marks on walls' structure, which were set beforehand. Across LiNbO₃'s Y wall Nb's shift changes by 55.5 pm, against an imaged 55 (1% more), and goes from −90% to +90% in 4.8 Å, against 2.6 to 5.2 (arXiv:1807.06525). The Y wall is 11% lower than the X wall, and is the one that real domains favour (as quoted in arXiv:1611.02059).", "wall_energy_mJ_per_m2": {"r²SCAN+rVV10": 84.4, "r²SCAN": 82.6, "PBEsol": 68.8, "LDA": 64.4, "HSE06": 75.3}, "barrier_to_one_step_mJ_per_m2": {"r²SCAN+rVV10": 26.4, "r²SCAN": 23.7, "PBEsol": 21.6, "LDA": 25.9, "HSE06": 19.9}, "agreement": "The methods agree on the sign of the wall's energy, and span 24% of the largest value. The methods agree on the sign of the barrier, and span 25% of the largest value.", "frame": "The wall lies in the xy plane, with the domain A above it and B below, and a step moves it upwards, so that B grows. From the non-polar parent, A's cations are shifted against its anions towards +x, and B's towards −x, and at a 90° wall both towards +z as well. A row is a line of atoms along x.", "in_r²SCAN+rVV10": {"single_domain": {"lattice_Å": {"a": 5.117, "c": 13.766}, "change_of_polarisation_as_the_wall_passes_by_Berry_phases_µC_per_cm2": 121.4}, "expansion_across_the_wall_pm": 0, "offset_of_A's_Ta_lattice_from_B's_along_x_and_y_pm": [18, 1], "width_2ξ_of_a_tanh_profile_Å": 2.8, "largest_polar_shift_along_y_in_the_wall_Å": 0.02, "rows_across_the_wall": {"columns": "element, height above the wall (Å), shift along x (Å) from the middle of its 6 oxygens, or for Li of the triangle that it passes through", "rows": ["Ta -6.4 -0.192", "Li -6.4 -0.659", "Ta -3.8 -0.182", "Li -3.8 -0.641", "Ta -1.3 -0.115", "Li -1.3 -0.565", "Ta 1.3 0.116", "Li 1.3 0.564", "Ta 3.9 0.183", "Li 3.9 0.642", "Ta 6.4 0.195", "Li 6.4 0.658"]}, "bonds_and_charges": {"about": "An ion's neighbours are the counter-ions within 1.27 times the mean of its three shortest bonds.", "in_a_domain": {"Li": {"ions_by_number_of_neighbours": {"6": 2}, "shortest_mean_longest_bond_Å": [2.018, 2.143, 2.273], "least_and_most_Bader_charge": [0.9, 0.9]}, "Ta": {"ions_by_number_of_neighbours": {"6": 2}, "shortest_mean_longest_bond_Å": [1.909, 1.989, 2.07], "least_and_most_Bader_charge": [3.04, 3.04]}, "O": {"least_and_most_Bader_charge": [-1.32, -1.32]}}, "within_2.9_Å_of_the_wall": {"O": {"least_and_most_Bader_charge": [-1.36, -1.28]}, "Li": {"ions_by_number_of_neighbours": {"6": 4}, "shortest_mean_longest_bond_Å": [1.987, 2.159, 2.424], "least_and_most_Bader_charge": [0.9, 0.9]}, "Ta": {"ions_by_number_of_neighbours": {"6": 4}, "shortest_mean_longest_bond_Å": [1.928, 1.983, 2.049], "least_and_most_Bader_charge": [3.06, 3.06]}}, "the_same_at_the_top_of_the_step": {"O": {"least_and_most_Bader_charge": [-1.35, -1.29]}, "Li": {"ions_by_number_of_neighbours": {"3": 1, "6": 3}, "shortest_mean_longest_bond_Å": [1.935, 2.128, 2.447], "least_and_most_Bader_charge": [0.9, 0.91]}, "Ta": {"ions_by_number_of_neighbours": {"6": 4}, "shortest_mean_longest_bond_Å": [1.918, 1.983, 2.063], "least_and_most_Bader_charge": [3.05, 3.07]}}}, "step": {"wall's_area_in_the_cell_Å2": 40.7, "images'_energies_meV": [0, 8, 26, 46, 63, 71, 72, 68, 66, 69, 72, 70, 61, 45, 25, 8, 0], "share_of_the_step's_dipole_by_formal_charges": [0.0, 0.06, 0.11, 0.17, 0.23, 0.29, 0.34, 0.43, 0.51, 0.59, 0.67, 0.72, 0.78, 0.83, 0.88, 0.94, 1.0], "furthest_move": "Li, by 1.07 Å", "field_that_would_tilt_every_image_below_the_start_to_first_order_MV_per_cm": 3.4}}, "in_r²SCAN": {"lattice_Å": {"a": 5.137, "c": 13.802}, "change_of_polarisation_as_the_wall_passes_by_Berry_phases_µC_per_cm2": 121.7, "width_2ξ_Å": 2.8}, "in_PBEsol": {"lattice_Å": {"a": 5.139, "c": 13.773}, "change_of_polarisation_as_the_wall_passes_by_Berry_phases_µC_per_cm2": 117.2, "width_2ξ_Å": 2.8}, "band_edges": {"about": "On the k-mesh, with the potentials lined up in the middles of the domains.", "r²SCAN+rVV10": {"gap_of_a_single_domain_eV": 4.415, "gap_of_the_cell_with_walls_eV": 4.081, "shifts_of_its_valence_and_conduction_edges_eV": [0.05, -0.28]}, "HSE06": {"gap_of_a_single_domain_eV": 5.454, "gap_of_the_cell_with_walls_eV": 5.108, "shifts_of_its_valence_and_conduction_edges_eV": [0.06, -0.29]}}, "structure_in_r²SCAN+rVV10": {"about": "The atoms within 5.5 Å of the plane where the domains were joined, in Å.", "cell": [[13.766, 0.0, 0.0], [-4.589, 2.954, 0.0], [4.588, 1.477, 28.156]], "atoms": ["O 3.341 1.605 -5.478", "O -1.246 1.257 -5.413", "O 1.053 -0.227 -4.848", "O 5.639 0.124 -4.747", "O 10.224 -0.125 -4.495", "Li 7.295 1.414 -3.838", "Li 0.398 1.393 -3.841", "Ta 4.305 1.391 -3.841", "Ta -2.582 1.392 -3.844", "O 3.337 -0.119 -3.191", "O 12.516 0.137 -2.934", "O 3.336 2.722 -2.835", "O 5.623 1.262 -2.265", "O 10.201 1.618 -2.216", "O 1.035 1.367 -1.933", "Li 2.693 -0.041 -1.306", "Li 9.595 -0.042 -1.305", "Ta -0.258 -0.046 -1.274", "Ta 6.629 -0.058 -1.283", "O 7.917 1.371 -0.647", "O 3.235 1.593 -0.306", "O -1.360 1.250 -0.338", "O -3.635 2.700 0.307", "O 5.549 0.090 0.338", "O 5.449 2.924 0.648", "Li 8.358 1.382 1.304", "Li 1.497 1.382 1.306", "Ta 4.447 1.387 1.274", "Ta 11.327 1.399 1.283", "O -1.435 2.927 1.934", "O 12.333 0.079 2.268", "O 3.164 2.677 2.215", "O 5.438 1.204 2.934", "O 10.032 1.571 2.838", "O 0.852 1.458 3.192", "Li -0.795 2.904 3.842", "Li 6.070 2.878 3.839", "Ta 9.063 2.902 3.841", "Ta 2.182 2.902 3.844", "O 7.729 1.467 4.495", "O 3.133 1.568 4.845", "O 12.319 1.217 4.751", "O 10.022 2.688 5.483", "O 0.843 3.040 5.410"]}, "run_times": ["r²SCAN+rVV10 relaxation of the unit cell in our DFT code, with starts or steps proposed by the learned potential PET-MAD, and its Berry phases (10 atoms): 64 s on 8 vCPUs (AMD EPYC).", "r²SCAN+rVV10 relaxations and elastic bands of a clean wall in our DFT code, with starts or steps proposed by the learned potential PET-MAD (110 atoms): 1,452 s on 8 vCPUs (AMD EPYC).", "r²SCAN+rVV10 elastic band in our DFT code, repeated with more images, with starts or steps proposed by the learned potential PET-MAD (110 atoms): 836 s on 16 vCPUs (AMD EPYC).", "r²SCAN+rVV10 single points in our DFT code, with a search for lower electronic states (110 atoms): 2,917 s on 16 vCPUs (Intel Xeon Platinum 8488C).", "LDA relaxation of the unit cell in our DFT code, with starts or steps proposed by the learned potential PET-MAD, and its Berry phases (10 atoms): 52 s on 8 vCPUs (AMD EPYC).", "LDA single points in our DFT code, with a search for lower electronic states (110 atoms): 708 s on 16 vCPUs (Intel Xeon).", "HSE06 relaxation of the unit cell in our DFT code, with starts or steps proposed by the learned potential PET-MAD (10 atoms): 95 s on 8 vCPUs (AMD EPYC).", "HSE06 single points in our DFT code, with a search for lower electronic states (110 atoms): 297 s on one H100.", "r²SCAN relaxation of the unit cell in our DFT code, with starts or steps proposed by the learned potential PET-MAD, and its Berry phases (10 atoms): 80 s on 8 vCPUs (AMD EPYC).", "r²SCAN relaxations and elastic bands of a clean wall in our DFT code, with starts or steps proposed by the learned potential PET-MAD (110 atoms): 1,314 s on 8 vCPUs (AMD EPYC).", "r²SCAN elastic band in our DFT code, repeated with more images, with starts or steps proposed by the learned potential PET-MAD (110 atoms): 850 s on 8 vCPUs (AMD EPYC).", "r²SCAN elastic band in our DFT code, repeated with more images, with starts or steps proposed by the learned potential PET-MAD (110 atoms): 786 s on 16 vCPUs (AMD EPYC).", "r²SCAN single points in our DFT code, with a search for lower electronic states (110 atoms): 2,297 s on 16 vCPUs (Intel Xeon).", "PBEsol relaxation of the unit cell in our DFT code, with starts or steps proposed by the learned potential PET-MAD, and its Berry phases (10 atoms): 60 s on 8 vCPUs (AMD EPYC).", "PBEsol relaxations and elastic bands of a clean wall in our DFT code, with starts or steps proposed by the learned potential PET-MAD (110 atoms): 1,275 s on 8 vCPUs (AMD EPYC).", "PBEsol elastic band in our DFT code, repeated with more images, with starts or steps proposed by the learned potential PET-MAD (110 atoms): 928 s on 16 vCPUs (Intel Xeon).", "PBEsol single points in our DFT code, with a search for lower electronic states (110 atoms): 615 s on 16 vCPUs (AMD EPYC)."]}